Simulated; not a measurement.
{"formula": "CaMg2Ag2", "space_group": "I4/mmm", "property": "optical response and colour of a metal", "method": {"name": "r²SCAN", "program": "dft", "known_error": "In our tests on 21 metals, its reflectance near 633 nm missed the measured one by 4 percentage points in the median, but by 19 to 28 in copper, TiN and AuAl₂, and in an earlier test by 38 in VN."}, "notes": ["The spectrum is that of independent particles, without local fields or spin–orbit coupling. The free electrons' damping isn't calculated, but taken as 0.1 eV. The transitions between bands are smeared by 0.1 eV, and their lifetimes, which would smooth peaks and dips, are left out.", "A reflectance is a flat surface's at normal incidence, and the colour is that of its mirror reflection in daylight. They and ε are means over polarisations. The film is free-standing and has that mean ε, and the sunlight is AM1.5G. The sphere is far smaller than the wavelength, and a value for a range is a mean over photon energy.", "r²SCAN puts the filled d bands of Ag too high, so any transitions from them begin too low, in a true metal by some tenths of an eV.", "The lowest plasmon is taken as the first energy at which ε₁ rises through zero with an ε₂ under 2, or under 5 if that zero is sharp. The strongest peak of energy loss can lie far higher. Over 8 eV ε₁ often grazes zero, so the plasmon can be many eV wide, and another zero could have counted. Its energy hasn't been tested against measurement."], "structure": {"cell": {"a": 4.307, "c": 12.537}, "sites": [["Ca", "2a", 0, 0, 0], ["Mg", "4d", 0, 0.5, 0.25], ["Ag", "4e", 0, 0, 0.3919]], "relaxed_in": "r²SCAN", "starting_structure": "a calculated one from the Alexandria database"}, "values": {"unscreened_plasma_energy_of_free_electrons_eV": 6.28, "least_unscreened_plasma_energy_over_polarisations_eV": 6.07, "polarisation_of_plasmon_and_onset": "none, as they are those of the mean ε", "lowest_plasmon_eV": 9.38, "interband_onset_eV": null, "reflectance_percent": {"450 nm": 73, "550 nm": 85, "633 nm": 87, "650 nm": 87}, "permittivity_at_633_nm": {"ε1": -18, "ε2": 6.0}, "interband_ε2": {"0.5 eV": 69, "0.75 eV": 51, "1 eV": 34, "1.25 eV": 26, "1.5 eV": 13, "2 eV": 5.2, "3 eV": 3.3, "5 eV": 2.7}, "plasmonic_quality_−ε1/ε2_at_633_nm": 3.0, "colour_CIELAB": {"L*": 94, "a*": -1, "b*": 7, "C*": 8}, "sunlight_absorbed_by_an_opaque_piece_percent": 16, "daylight_through_a_10_nm_film_percent": 45, "width_of_hyperbolic_range_eV": 0.0, "absorption_of_a_small_sphere_in_water_um2_per_um3": {"400 to 700 nm": 25, "700 to 1350 nm": 2.0}, "mean_interband_ε2_from_800_to_2500_nm": 38}, "ground_state": {"method": "r²SCAN", "program": "dft", "energy_above_hull_meV_per_atom": 45, "magnetic_order": "none"}, "notes_on_the_results": {"notes": ["The free electrons' plasma energy is 6.28 eV (6.4 across c and 6.1 along c). With the transitions between bands, the lowest plasmon lies at 9.38 eV, where the mean ε₁ rises through zero and ε₂, with the free electrons' part, is 0.80.", "Up to 8 eV, the mean ε₂ of the transitions between bands has a local peak of 2.9 at 5.2 eV. It is already over 1 at 0.3 eV, the lowest energy that is looked at, so no onset is given. A clear window, in which it stays under 1 just above the plasmon, is looked for only where the plasmon lies under 5 eV.", "At 633 nm, depending on the polarisation, it reflects 85% across c and 90% along c, a contrast of 5 points.", "Between 0.5 and 5 eV, a small sphere of it in water absorbs with its most prominent peak at 3.50 eV, where its cross-section for each volume is 182 μm² per μm³ and ε is −3.4 + 1.9i for the polarisation that absorbs most. The sphere's plasmon needs ε₁ near −3.5 and a small ε₂."]}, "run_times": {"this_property": ["r²SCAN single point with independent-particle optics (5 atoms, 512 k-points, 76 bands, k·p interpolation between the k-points): 44 s on 4 vCPUs (AMD EPYC)."]}}